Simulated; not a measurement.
{"formula": "Ba4SbAsO", "space_group": "Cmcm", "property": "refractive index and optical absorption", "method": {"name": "r²SCAN+rVV10 by independent particles, moved to HSE06's gap, without excitons, local fields, phonons or spin–orbit coupling", "program": "dft", "known_error": "In our tests on 54 crystals with direct gaps over 1.2 eV, it missed the refractive index measured below the gap by 3% on average, while Abbe numbers were about a quarter too high, and absorption near the edge was often only half the measured."}, "notes": ["If p, d or f levels of Sb form a band edge, spin–orbit coupling mixes them, which can shrink the spread between polarisations.", "The onsets share the error of HSE06's gap. In our tests on 150 semiconductors to which it gave 1 to 4 eV, HSE06 missed the measured gap by 0.3 eV on average, and was up to about 1 eV too narrow in ionic ones.", "Coordinates of k are in the reciprocal axes of the conventional cell.", "The remaining notes are on the crystal's structure and ground state.", "Without spin–orbit coupling, a narrow gap in r²SCAN+rVV10 of a compound of Sb, Te, Hg or Tl can be too wide as well as too narrow.", "With spin–orbit coupling a gap in r²SCAN+rVV10 is usually too narrow, so it needn't be nearer the real one than the gap without."], "caution": "Some of these results are doubtful; see the notes after them.", "values": {"refractive_index_at_long_wavelengths": 2.79, "electronic_permittivity": 7.79, "refractive_index_at_589_nm": 3.3, "refractive_index_at_589_nm_by_polarisation": {"along a": 3.2, "along b": 3.5, "along c": 3.2}, "birefringence_at_long_wavelengths": 0.062, "birefringence_at_589_nm": 0.301, "abbe_number": null, "onset_of_direct_absorption_at_1_per_μm_eV": 1.23, "onset_above_band_gap_eV": 0.03, "onset_of_direct_absorption_at_10_per_μm_eV": 2.21, "direct_absorption_at_589_nm_per_μm": 8.7, "efficiency_of_an_ideal_solar_cell_0.5_μm_thick_by_direct_absorption_percent": 31.5}, "structure": {"cell": {"a": 7.315, "b": 17.882, "c": 7.348}, "sites": [["Ba", "4c", 0, 0.0669, 0.25], ["Ba", "4c", 0, 0.4161, 0.25], ["Ba", "8d", 0.25, 0.25, 0], ["Sb", "4c", 0, 0.6104, 0.25], ["As", "4c", 0, 0.8834, 0.25], ["O", "4c", 0, 0.2621, 0.25]], "relaxed_in": "r²SCAN+rVV10", "starting_structure": "a calculated one from the Alexandria database"}, "ground_state": {"method": "r²SCAN+rVV10", "program": "dft", "energy_above_hull_meV_per_atom": 14, "magnetic_order": "none"}, "notes_on_the_results": {"notes": ["Every transition is moved up by 0.28 eV, which makes the least direct gap 1.20 eV, as in HSE06. That is also its band gap.", "The transition across r²SCAN+rVV10's least direct gap, at the zone-boundary point k = (0, 1, 0), is allowed: its Kane energy 2|p|²/m is 2.56 eV, as a mean over polarisations (3.9 along a, 0.00 along b and 3.8 along c). That is summed over the 2 transitions within about 0.03 eV of the lowest.", "Some polarisation reaches 1 per μm at 1.22 eV, and at 1.76 eV all of them do, a spread of 0.54 eV. By axis, it is first reached at 1.22 eV along a, 1.76 eV along b and 1.22 eV along c.", "Up to 8 eV, the mean ε₂, smoothed by 0.1 eV, has peaks of 9.2 at 2.8 eV, 8.4 at 3.8 eV and 7.8 at 4.7 eV.", "Light of 589 nm lies above the direct gap, so the index there is the real part of a complex one, which we haven't tested and which can change fast with the wavelength. The mean index rises by 0.2226 from 656 to 486 nm, for an Abbe number of 10.3, which doesn't count, since the crystal absorbs at or near those wavelengths.", "Sunlight (AM1.5G) offers 40.0 mA/cm² above the band gap of 1.20 eV, of which a film 500 nm thick on a mirror, with no reflection at its front, absorbs 37.8. With only the radiative loss of a perfect absorber with that gap, a film's efficiency would be 31.5%.", "Spin–orbit coupling, which is left out, narrows the least direct gap by 0.15 eV, and may move the onsets by as much.", "The remaining notes are on the crystal's structure and ground state.", "The crystal lies 14 meV per atom above another structure of this formula, one from OQMD in space group I4mm."]}, "run_times": {"this_property": ["HSE06 single point with band energies (14 atoms, 36 k-points, bands at 2 k-points): 29 s on 32 vCPUs (AMD EPYC).", "r²SCAN+rVV10 single point with independent-particle optics (14 atoms, 36 k-points, 199 bands, k·p interpolation between the k-points): 1.7 min on 4 vCPUs (AMD EPYC).", "r²SCAN+rVV10 single point with independent-particle optics (14 atoms, 36 k-points, 1 k-point for the optics, 64 empty bands): 51 s on 4 vCPUs (AMD EPYC).", "Together these used 26 vCPU-minutes."]}}